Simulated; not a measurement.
{"formula": "CaPbSn2S4", "space_group": "P2/m", "property": "orbital make-up of the electronic states", "method": {"name": "r²SCAN+rVV10, with Löwdin's projections of the states", "program": "our DFT code", "known_error": "In our tests on 61 crystals, our DFT code and VASP agreed within 0.05 eV on a centre and 1 point on a share nine times in ten, but another choice of orbitals often changes a share by 10 to 60% of itself, and typically moves a centre by 0.1 eV, or by 0.3 for an early metal's d and 0.7 for a metal's p."}, "notes": ["Our DFT code projects the states on free atoms' orbitals, made orthogonal by Löwdin's method, and our own script averages over energy, so counts and shares are approximate.", "A shell's centre is the mean energy of the middle 80% of its filled states, over all its element's atoms, and its marks are the means around their 10% and 90% points. Its count includes its share of the bonds, so a formally empty shell has one too.", "Energies are from the valence-band top, and states are counted down to −17 eV. A shell may have gaps between its marks, so its centre is a mean and needn't be a level. Weight in a distant band can pull a mark far out, and the centre too.", "The shares of the highest filled and the lowest empty state are means over any states that are degenerate with them. Those within 0.3 eV can differ, since a flatter band nearby can outweigh that state.", "The rest of the states lies in shells that aren't named, such as most elements' outer s, or in no orbital, as between the atoms. Most metals' empty p shells aren't projected on, so their neighbours' counts and shares take in part of that weight.", "The empty d shell of Ca is projected on for the shares, and not for the counts.", "The d shell of Ca is wide enough to take in part of the neighbours' states, so its weight in the filled states can be too high.", "These states are calculated without spin–orbit coupling, which would split Pb 6p and Sn 5p, and could mix or swap the make-up of the band edges.", "The remaining notes are on the crystal's structure and ground state.", "The ground state's two gaps alone don't show whether spin–orbit coupling has inverted the bands.", "Without spin–orbit coupling, the gap in r²SCAN+rVV10 of a compound of Pb, Bi or Po can be far wider than the real one, as it is in PbTe and Bi₂Te₃.", "With spin–orbit coupling a gap in r²SCAN+rVV10 is usually too narrow, unless the bands are inverted, so it needn't be nearer the real one than the gap without."], "caution": "Some of these results are doubtful; see the notes after them.", "values": {"filled_shells": {"Pb 6s": {"electrons_per_atom": 1.9, "centre_eV": -8.07, "lower_mark_eV": -10.6, "upper_mark_eV": -2.4}, "Pb 6p": {"electrons_per_atom": 1.6, "centre_eV": null, "lower_mark_eV": null, "upper_mark_eV": -1.6}, "Sn 5s": {"electrons_per_atom": 1.9, "centre_eV": -6.16, "lower_mark_eV": -9.4, "upper_mark_eV": -1.3}, "Sn 5p": {"electrons_per_atom": 1.6, "centre_eV": null, "lower_mark_eV": null, "upper_mark_eV": -3.0}, "S 3p": {"electrons_per_atom": 4.8, "centre_eV": -3.65, "lower_mark_eV": -6.3, "upper_mark_eV": -1.8}}, "shares_within_0.3_eV_of_the_valence_band_top_percent": {"S 3p": 45, "Sn 5s": 23, "Pb 6s": 12, "Ca 3d": 7, "Pb 6p": 6, "Sn 5p": 4, "the rest": 3}, "shares_within_0.3_eV_of_the_conduction_band_bottom_percent": {"Sn 5p": 36, "Pb 6p": 34, "S 3p": 6, "Sn 5s": 1, "Pb 6s": 1, "Ca 3d": 1, "the rest": 22}, "shares_of_the_highest_filled_state_percent": {"S 3p": 52, "Sn 5s": 25, "Pb 6s": 14, "Ca 3d": 7, "the rest": 1}, "shares_of_the_lowest_empty_state_percent": {"Pb 6p": 39, "Sn 5p": 35, "S 3p": 2, "the rest": 24}}, "structure": {"cell": {"a": 7.128, "b": 4.102, "c": 7.134, "beta": 109.32}, "sites": [["Ca", "1a", 0, 0, 0], ["Pb", "1f", 0, 0.5, 0.5], ["Sn", "1e", 0.5, 0.5, 0], ["Sn", "1g", 0.5, 0, 0.5], ["S", "2m", 0.2524, 0, 0.76], ["S", "2n", 0.2462, 0.5, 0.2397]], "relaxed_in": "r²SCAN+rVV10", "starting_structure": "a calculated one from the Alexandria database"}, "ground_state": {"method": "r²SCAN+rVV10", "program": "our DFT code", "energy_above_hull_meV_per_atom": 76, "magnetic_order": "none"}, "notes_on_the_results": {"notes": ["Part of Pb 6p lies far down, among the s bands, which pull its lower mark down to −13.6 eV, and can pull its centre too, which comes out at −5.30 eV, so neither is given as a value.", "Part of Sn 5p lies far down, among the s bands, which pull its lower mark down to −13.6 eV, and can pull its centre too, which comes out at −5.58 eV, so neither is given as a value.", "At the valence-band top the band is so light that few k-points lie near it, so the shares within 0.3 eV of it may be off by 10 points."]}, "run_times": {"this_property": ["Our DFT code, r²SCAN+rVV10 single point with density of states, 2 runs (8 atoms, 175 k-points, 1,134-point k-mesh for the density of states): 24 to 38 s each on 16 vCPUs (Intel Xeon).", "Of these, the runs added for the analysis of the shells (methods run: r²SCAN+rVV10) used 10 vCPU-minutes.", "Of these, the runs added for the analysis of the band edges (methods run: r²SCAN+rVV10) used 6.4 vCPU-minutes.", "A calculation may also rest on runs that weren't added for it."]}}